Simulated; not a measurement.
{"formula": "Li2MoO4", "space_group": "R-3", "property": "permittivity and refractive index", "units": {}, "notes": ["The starting structure is a measured one from the Crystallography Open Database, with 42 atoms in the primitive cell.", "The ground states with a U are in PBE+U (U = 4.38 eV on Mo).", "A method without structure_from relaxed the crystal itself. Its time sums all of its runs on this crystal, with any search of magnetic orders. A method with structure_from starts from that ground state, whose runs its time leaves out, and so does one with relaxed_again_from, which then relaxes the crystal by its own method. Runs on elements and free atoms, which many crystals share, are mostly left out too. Machines differ, so like runs' times can differ severalfold. K-points are counted before symmetry."], "notes_on_several_methods": [{"methods": ["B3LYP", "HSE06", "HSE06+D3", "HSEsol", "PBE0", "r²SCAN0", "r²SCANh"], "note": "The force constants come from a coarser k-mesh than usual, and are corrected by the change that r²SCAN shows between the two."}], "calculated": {"the local density approximation": [{"method": "LDA", "program": "our DFT code", "structure_from": "LDA", "calculation": "the dielectric response", "qualified_as": {"refractive index": "of the electrons alone, at long wavelengths", "birefringence": "of the electrons alone, at long wavelengths; in size"}, "values": {"static permittivity": 5.47, "electronic permittivity": 3.03, "refractive index": 1.74, "birefringence": 0.00146}, "details": {"static permittivity": "a mean over directions, with 5.43 along a and 5.54 along c of the calculated R-3 cell"}, "vCPU_hours": 0.51, "longest_run": "Our DFT code, LDA DFPT Γ-point phonons, permittivity and Born charges with their ground state (42 atoms, 3×3×3 k-mesh, 3×3×3 k-mesh for the density and further k-points of its own for the field's response): 1.9 min on 16 vCPUs (Intel Xeon)"}], "GGAs": [{"method": "BLYP", "program": "our DFT code", "structure_from": "BLYP", "calculation": "the dielectric response", "qualified_as": {"refractive index": "of the electrons alone, at long wavelengths", "birefringence": "of the electrons alone, at long wavelengths; in size"}, "values": {"static permittivity": 5.54, "electronic permittivity": 2.79, "refractive index": 1.67, "birefringence": 0.00701}, "details": {"static permittivity": "a mean over directions, with 5.4 along a and 5.83 along c of the calculated R-3 cell", "electronic permittivity": "a mean over directions, with 2.78 along a and 2.81 along c of the calculated R-3 cell", "refractive index": "a mean over directions, with 1.67 along a and 1.68 along c of the calculated R-3 cell"}, "vCPU_hours": 0.57, "longest_run": "Our DFT code, BLYP DFPT Γ-point phonons, permittivity and Born charges with their ground state (42 atoms, 3×3×3 k-mesh, 3×3×3 k-mesh for the density and further k-points of its own for the field's response): 2.1 min on 16 vCPUs (Intel Xeon)"}, {"method": "PBE", "program": "our DFT code", "structure_from": "PBE", "calculation": "the dielectric response", "qualified_as": {"refractive index": "of the electrons alone, at long wavelengths", "birefringence": "of the electrons alone, at long wavelengths; in size"}, "values": {"static permittivity": 5.55, "electronic permittivity": 2.82, "refractive index": 1.68, "birefringence": 0.00616}, "details": {"static permittivity": "a mean over directions, with 5.42 along a and 5.8 along c of the calculated R-3 cell", "electronic permittivity": "a mean over directions, with 2.82 along a and 2.84 along c of the calculated R-3 cell"}, "vCPU_hours": 6.1, "longest_run": "Our DFT code, PBE DFPT Γ-point phonons, permittivity and Born charges with their ground state (42 atoms, 3×3×3 k-mesh): 23 min on 16 vCPUs (Intel Xeon)"}, {"method": "PBEsol", "program": "our DFT code", "structure_from": "PBEsol", "calculation": "the dielectric response", "qualified_as": {"refractive index": "of the electrons alone, at long wavelengths", "birefringence": "of the electrons alone, at long wavelengths; in size"}, "values": {"static permittivity": 5.51, "electronic permittivity": 2.9, "refractive index": 1.7, "birefringence": 0.00317}, "details": {"static permittivity": "a mean over directions, with 5.42 along a and 5.69 along c of the calculated R-3 cell", "electronic permittivity": "a mean over directions, with 2.9 along a and 2.91 along c of the calculated R-3 cell", "refractive index": "a mean over directions, with 1.7 along a and 1.71 along c of the calculated R-3 cell"}, "vCPU_hours": 0.45, "longest_run": "Our DFT code, PBEsol DFPT Γ-point phonons, permittivity and Born charges with their ground state (42 atoms, 3×3×3 k-mesh, 3×3×3 k-mesh for the density and further k-points of its own for the field's response): 1.7 min on 16 vCPUs (Intel Xeon)"}, {"method": "revPBE", "program": "our DFT code", "structure_from": "revPBE", "calculation": "the dielectric response", "qualified_as": {"refractive index": "of the electrons alone, at long wavelengths", "birefringence": "of the electrons alone, at long wavelengths; in size"}, "values": {"static permittivity": 5.75, "electronic permittivity": 2.72, "refractive index": 1.65, "birefringence": 0.00776}, "details": {"static permittivity": "a mean over directions, with 5.58 along a and 6.08 along c of the calculated R-3 cell", "electronic permittivity": "a mean over directions, with 2.71 along a and 2.74 along c of the calculated R-3 cell", "refractive index": "a mean over directions, with 1.65 along a and 1.66 along c of the calculated R-3 cell"}, "vCPU_hours": 0.62, "longest_run": "Our DFT code, revPBE DFPT Γ-point phonons, permittivity and Born charges with their ground state (42 atoms, 3×3×3 k-mesh, 3×3×3 k-mesh for the density and further k-points of its own for the field's response): 2.3 min on 16 vCPUs (Intel Xeon)"}, {"method": "RPBE", "program": "our DFT code", "structure_from": "RPBE", "calculation": "the dielectric response", "qualified_as": {"refractive index": "of the electrons alone, at long wavelengths", "birefringence": "of the electrons alone, at long wavelengths; in size"}, "values": {"static permittivity": 5.76, "electronic permittivity": 2.71, "refractive index": 1.65, "birefringence": 0.00816}, "details": {"static permittivity": "a mean over directions, with 5.58 along a and 6.11 along c of the calculated R-3 cell", "electronic permittivity": "a mean over directions, with 2.7 along a and 2.73 along c of the calculated R-3 cell", "refractive index": "a mean over directions, with 1.64 along a and 1.65 along c of the calculated R-3 cell"}, "vCPU_hours": 0.44, "longest_run": "Our DFT code, RPBE DFPT Γ-point phonons, permittivity and Born charges with their ground state (42 atoms, 3×3×3 k-mesh, 3×3×3 k-mesh for the density and further k-points of its own for the field's response): 1.7 min on 16 vCPUs (Intel Xeon)"}], "GGAs with dispersion forces": [{"method": "PBE+D3", "program": "our DFT code", "structure_from": "PBE+D3", "calculation": "the dielectric response", "qualified_as": {"refractive index": "of the electrons alone, at long wavelengths", "birefringence": "of the electrons alone, at long wavelengths; in size"}, "values": {"static permittivity": 5.43, "electronic permittivity": 2.89, "refractive index": 1.7, "birefringence": 0.00414}, "details": {"static permittivity": "a mean over directions, with 5.34 along a and 5.61 along c of the calculated R-3 cell", "electronic permittivity": "a mean over directions, with 2.89 along a and 2.9 along c of the calculated R-3 cell"}, "vCPU_hours": 8.6, "longest_run": "Our DFT code, PBE+D3 DFPT Γ-point phonons, permittivity and Born charges with their ground state (42 atoms, 3×3×3 k-mesh): 32 min on 16 vCPUs (Intel Xeon)"}, {"method": "revPBE+D3", "program": "our DFT code", "structure_from": "revPBE+D3", "calculation": "the dielectric response", "qualified_as": {"refractive index": "of the electrons alone, at long wavelengths", "birefringence": "of the electrons alone, at long wavelengths; in size"}, "values": {"static permittivity": 5.43, "electronic permittivity": 2.86, "refractive index": 1.69, "birefringence": 0.00416}, "details": {"static permittivity": "a mean over directions, with 5.34 along a and 5.61 along c of the calculated R-3 cell", "electronic permittivity": "a mean over directions, with 2.86 along a and 2.87 along c of the calculated R-3 cell", "refractive index": "a mean over directions, with 1.69 along a and 1.7 along c of the calculated R-3 cell"}, "vCPU_hours": 0.45, "longest_run": "Our DFT code, revPBE+D3 DFPT Γ-point phonons, permittivity and Born charges with their ground state (42 atoms, 3×3×3 k-mesh, 3×3×3 k-mesh for the density and further k-points of its own for the field's response): 1.7 min on 16 vCPUs (Intel Xeon)"}], "meta-GGAs": [{"method": "r²SCAN", "program": "VASP 6.6.1", "structure_from": "r²SCAN", "calculation": "the dielectric response", "qualified_as": {"refractive index": "of the electrons alone, at long wavelengths", "birefringence": "of the electrons alone, at long wavelengths; in size"}, "notes": ["VASP calculated the response to a field from finite fields, and the vibrations at Γ from displacements in r²SCAN, for the crystal as our DFT code relaxed it."], "values": {"static permittivity": 5.13, "electronic permittivity": 2.78, "refractive index": 1.67, "birefringence": 0.00333}, "details": {"static permittivity": "a mean over directions, with 5.06 along a and 5.27 along c of the calculated R-3 cell", "electronic permittivity": "a mean over directions, with 2.78 along a and 2.79 along c of the calculated R-3 cell"}}, {"method": "r²SCAN", "program": "our DFT code", "structure_from": "r²SCAN", "calculation": "the dielectric response", "qualified_as": {"refractive index": "of the electrons alone, at long wavelengths", "birefringence": "of the electrons alone, at long wavelengths; in size"}, "values": {"static permittivity": 5.27, "electronic permittivity": 2.79, "refractive index": 1.67, "birefringence": 0.00329}, "details": {"static permittivity": "a mean over directions, with 5.19 along a and 5.43 along c of the calculated R-3 cell", "electronic permittivity": "a mean over directions, with 2.78 along a and 2.79 along c of the calculated R-3 cell"}, "vCPU_hours": 0.72, "longest_run": "Our DFT code, r²SCAN DFPT Γ-point phonons, permittivity and Born charges with their ground state (42 atoms, 3×3×3 k-mesh, further k-points of its own for the field's response): 2.7 min on 16 vCPUs (Intel Xeon)"}, {"method": "r²SCAN", "program": "our DFT code", "structure_from": "r²SCAN+rVV10", "calculation": "the dielectric response", "qualified_as": {"refractive index": "of the electrons alone, at long wavelengths", "birefringence": "of the electrons alone, at long wavelengths; in size"}, "values": {"electronic permittivity": 2.81, "refractive index": 1.68, "birefringence": 0.00237}, "details": {"electronic permittivity": "a mean over directions, with 2.81 along a and 2.82 along c of the calculated R-3 cell"}, "vCPU_hours": 3.7, "longest_run": "Our DFT code, r²SCAN+rVV10 finite-difference Γ-point phonons with their ground state (42 atoms, 3×3×3 k-mesh): 14 min on 16 vCPUs (AMD EPYC)", "time_is_shared_with": ["r²SCAN+rVV10"]}, {"method": "r²SCAN", "program": "our DFT code", "structure_from": "r²SCAN+D4", "calculation": "the dielectric response", "qualified_as": {"refractive index": "of the electrons alone, at long wavelengths", "birefringence": "of the electrons alone, at long wavelengths; in size"}, "values": {"electronic permittivity": 2.8, "refractive index": 1.67, "birefringence": 0.003}, "details": {"electronic permittivity": "a mean over directions, with 2.8 along a and 2.81 along c of the calculated R-3 cell", "refractive index": "a mean over directions, with 1.67 along a and 1.68 along c of the calculated R-3 cell"}, "vCPU_hours": 2.5, "longest_run": "Our DFT code, r²SCAN+D4 finite-difference Γ-point phonons with their ground state (42 atoms, 3×3×3 k-mesh): 9.0 min on 16 vCPUs (Intel Xeon)", "time_is_shared_with": ["r²SCAN+D4"]}, {"method": "r²SCAN+D3", "program": "our DFT code", "structure_from": "r²SCAN+D3", "calculation": "the dielectric response", "qualified_as": {"refractive index": "of the electrons alone, at long wavelengths", "birefringence": "of the electrons alone, at long wavelengths; in size"}, "values": {"static permittivity": 5.24, "electronic permittivity": 2.81, "refractive index": 1.68, "birefringence": 0.00279}, "details": {"static permittivity": "a mean over directions, with 5.17 along a and 5.37 along c of the calculated R-3 cell", "electronic permittivity": "a mean over directions, with 2.81 along a and 2.82 along c of the calculated R-3 cell"}, "vCPU_hours": 0.72, "longest_run": "Our DFT code, r²SCAN+D3 DFPT Γ-point phonons, permittivity and Born charges with their ground state (42 atoms, 3×3×3 k-mesh, 3×3×3 k-mesh for the density and further k-points of its own for the field's response): 2.7 min on 16 vCPUs (Intel Xeon)"}, {"method": "r²SCAN+D4", "program": "our DFT code", "structure_from": "r²SCAN+D4", "calculation": "the dielectric response", "values": {"static permittivity": 5.25}, "details": {"static permittivity": "a mean over directions, with 5.18 along a and 5.39 along c of the calculated R-3 cell"}, "vCPU_hours": 2.5, "longest_run": "Our DFT code, r²SCAN+D4 finite-difference Γ-point phonons with their ground state (42 atoms, 3×3×3 k-mesh): 9.0 min on 16 vCPUs (Intel Xeon)", "time_is_shared_with": ["r²SCAN"]}, {"method": "r²SCAN+rVV10", "program": "our DFT code", "structure_from": "r²SCAN+rVV10", "calculation": "the dielectric response", "values": {"static permittivity": 5.25}, "details": {"static permittivity": "a mean over directions, with 5.19 along a and 5.38 along c of the calculated R-3 cell"}, "vCPU_hours": 3.7, "longest_run": "Our DFT code, r²SCAN+rVV10 finite-difference Γ-point phonons with their ground state (42 atoms, 3×3×3 k-mesh): 14 min on 16 vCPUs (AMD EPYC)", "time_is_shared_with": ["r²SCAN"]}], "functionals with a Hubbard U": [{"method": "PBE+U", "program": "our DFT code", "structure_from": "PBE+U", "calculation": "the dielectric response", "qualified_as": {"refractive index": "of the electrons alone, at long wavelengths", "birefringence": "of the electrons alone, at long wavelengths; in size"}, "values": {"static permittivity": 5.58, "electronic permittivity": 2.83, "refractive index": 1.68, "birefringence": 0.00628}, "details": {"static permittivity": "a mean over directions, with 5.46 along a and 5.82 along c of the calculated R-3 cell", "electronic permittivity": "a mean over directions, with 2.83 along a and 2.85 along c of the calculated R-3 cell", "refractive index": "a mean over directions, with 1.68 along a and 1.69 along c of the calculated R-3 cell"}, "vCPU_hours": 8.3, "longest_run": "Our DFT code, PBE+U DFPT Γ-point phonons, permittivity and Born charges with their ground state (42 atoms, 3×3×3 k-mesh): 31 min on 16 vCPUs (Intel Xeon)"}], "hybrid functionals": [{"method": "B3LYP", "program": "our DFT code", "structure_from": "B3LYP", "calculation": "the dielectric response", "qualified_as": {"refractive index": "of the electrons alone, at long wavelengths", "birefringence": "of the electrons alone, at long wavelengths; in size"}, "values": {"static permittivity": 5.35, "electronic permittivity": 2.67, "refractive index": 1.63, "birefringence": 0.00735}, "details": {"static permittivity": "a mean over directions, with 5.21 along a and 5.62 along c of the calculated R-3 cell", "electronic permittivity": "a mean over directions, with 2.66 along a and 2.68 along c of the calculated R-3 cell", "refractive index": "a mean over directions, with 1.63 along a and 1.64 along c of the calculated R-3 cell"}, "vCPU_hours": 27, "longest_run": "Our DFT code, B3LYP DFPT Γ-point phonons with their ground state (42 atoms, 2×2×2 k-mesh): 47 min on 32 vCPUs (AMD EPYC)"}, {"method": "HSE06", "program": "our DFT code", "structure_from": "HSE06", "calculation": "the dielectric response", "qualified_as": {"refractive index": "of the electrons alone, at long wavelengths", "birefringence": "of the electrons alone, at long wavelengths; in size"}, "values": {"static permittivity": 5.35, "electronic permittivity": 2.66, "refractive index": 1.63, "birefringence": 0.00677}, "details": {"static permittivity": "a mean over directions, with 5.23 along a and 5.59 along c of the calculated R-3 cell", "electronic permittivity": "a mean over directions, with 2.66 along a and 2.68 along c of the calculated R-3 cell", "refractive index": "a mean over directions, with 1.63 along a and 1.64 along c of the calculated R-3 cell"}, "vCPU_hours": 6.6, "longest_run": "Our DFT code, HSE06 DFPT Γ-point phonons with their ground state (42 atoms, 2×2×2 k-mesh): 8.4 min on 32 vCPUs (Intel Xeon)"}, {"method": "HSE06+D3", "program": "our DFT code", "structure_from": "HSE06+D3", "calculation": "the dielectric response", "qualified_as": {"refractive index": "of the electrons alone, at long wavelengths", "birefringence": "of the electrons alone, at long wavelengths; in size"}, "values": {"static permittivity": 5.23, "electronic permittivity": 2.73, "refractive index": 1.65, "birefringence": 0.00584}, "details": {"static permittivity": "a mean over directions, with 5.15 along a and 5.39 along c of the calculated R-3 cell", "electronic permittivity": "a mean over directions, with 2.72 along a and 2.74 along c of the calculated R-3 cell", "refractive index": "a mean over directions, with 1.65 along a and 1.66 along c of the calculated R-3 cell"}, "vCPU_hours": 6.1, "longest_run": "Our DFT code, HSE06 DFPT permittivity and Born charges with their ground state (42 atoms, 4 k-points): 10 min on 16 vCPUs (AMD EPYC)"}, {"method": "HSEsol", "program": "our DFT code", "structure_from": "HSEsol", "calculation": "the dielectric response", "qualified_as": {"refractive index": "of the electrons alone, at long wavelengths", "birefringence": "of the electrons alone, at long wavelengths; in size"}, "values": {"static permittivity": 5.31, "electronic permittivity": 2.72, "refractive index": 1.65, "birefringence": 0.00515}, "details": {"static permittivity": "a mean over directions, with 5.22 along a and 5.49 along c of the calculated R-3 cell", "electronic permittivity": "a mean over directions, with 2.71 along a and 2.73 along c of the calculated R-3 cell"}, "vCPU_hours": 33, "longest_run": "Our DFT code, HSEsol DFPT Γ-point phonons with their ground state (42 atoms, 2×2×2 k-mesh): 57 min on 32 vCPUs (Intel Xeon)"}, {"method": "PBE0", "program": "our DFT code", "structure_from": "PBE0", "calculation": "the dielectric response", "qualified_as": {"refractive index": "of the electrons alone, at long wavelengths", "birefringence": "of the electrons alone, at long wavelengths; in size"}, "values": {"static permittivity": 5.34, "electronic permittivity": 2.66, "refractive index": 1.63, "birefringence": 0.00664}, "details": {"static permittivity": "a mean over directions, with 5.23 along a and 5.58 along c of the calculated R-3 cell", "electronic permittivity": "a mean over directions, with 2.66 along a and 2.68 along c of the calculated R-3 cell", "refractive index": "a mean over directions, with 1.63 along a and 1.64 along c of the calculated R-3 cell"}, "vCPU_hours": 34, "longest_run": "Our DFT code, PBE0 DFPT Γ-point phonons with their ground state (42 atoms, 2×2×2 k-mesh): 60 min on 32 vCPUs (AMD EPYC)"}, {"method": "r²SCAN0", "program": "our DFT code", "structure_from": "r²SCAN0", "calculation": "the dielectric response", "qualified_as": {"refractive index": "of the electrons alone, at long wavelengths", "birefringence": "of the electrons alone, at long wavelengths; in size"}, "values": {"static permittivity": 5.17, "electronic permittivity": 2.65, "refractive index": 1.63, "birefringence": 0.0051}, "details": {"static permittivity": "a mean over directions, with 5.08 along a and 5.34 along c of the calculated R-3 cell", "electronic permittivity": "a mean over directions, with 2.65 along a and 2.66 along c of the calculated R-3 cell"}, "vCPU_hours": 26, "longest_run": "Our DFT code, r²SCAN0 DFPT Γ-point phonons with their ground state (42 atoms, 2×2×2 k-mesh): 44 min on 32 vCPUs (AMD EPYC)"}, {"method": "r²SCANh", "program": "our DFT code", "structure_from": "r²SCANh", "calculation": "the dielectric response", "qualified_as": {"refractive index": "of the electrons alone, at long wavelengths", "birefringence": "of the electrons alone, at long wavelengths; in size"}, "values": {"static permittivity": 5.22, "electronic permittivity": 2.72, "refractive index": 1.65, "birefringence": 0.00497}, "details": {"static permittivity": "a mean over directions, with 5.14 along a and 5.39 along c of the calculated R-3 cell", "electronic permittivity": "a mean over directions, with 2.71 along a and 2.73 along c of the calculated R-3 cell"}, "vCPU_hours": 45, "longest_run": "Our DFT code, r²SCANh DFPT Γ-point phonons with their ground state (42 atoms, 2×2×2 k-mesh): 80 min on 32 vCPUs (Intel Xeon)"}]}}